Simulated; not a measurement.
{"formula": "Cs", "space_group": "Im-3m", "property": "relaxed structure and ground state", "method": {"name": "MS2", "program": "VASP 6.6.1", "in_general": "The crystal is relaxed with density functional theory in VASP, a plane-wave PAW code, using MS2, a meta-GGA functional, with spin. DFT starts from a learned potential's guess (PET-MAD or PET-OMat) where that lies near the starting structure, and from the starting structure too where the guess goes far. A few collinear magnetic orders are tried wherever a moment survives, and the relaxation keeps the starting symmetry unless such an order lowers it. All this is at 0 K, for perfectly ordered crystals, without zero-point energy, spin–orbit coupling, a Hubbard U or long-range dispersion forces. VASP gives the energies, forces and stresses, and our own optimiser moves the atoms and the cell, with the stress corrected for the finite cutoff. In our tests, runs on one structure settled in states up to 0.17 eV per atom apart, and volumes were up to 8% too small."}, "values": {"volume_Å3_per_atom": 120.6, "density_g_per_cm3": 1.83, "formation_energy_eV_per_atom": 0.0, "band_gap_eV": 0.0, "magnetic_order": "none"}, "structure": {"cell": {"a": 6.225}, "sites": [["Cs", "2a", 0, 0, 0]], "relaxed_in": "MS2", "starting_structure": "a measured one from the Crystallography Open Database", "before_relaxation": {"space_group": "Im-3m", "cell": {"a": 6.067}, "sites": [["Cs", "2a", 0, 0, 0]]}}, "measured": ["Measured at 78 K: a = 6.067 Å (Barrett, Acta Crystallographica, 1956; COD 9011011). The relaxed volume is 8.0% larger."], "notes_on_the_results": {"notes": ["Relaxed Cs: space group Im-3m, 1 atom in the primitive cell, 120.60 Å³ per atom, 1.83 g/cm³", "Neighbours: Cs has 8 Cs at 5.39 Å [cube].", "Formation energy: 0.000 eV per atom, from bcc Cs (space group Im-3m).", "Magnetism: no moments survive from a start with parallel spins. The first, coarse run had moments, which died in the relaxation.", "Band gap (MS2): none, so it is a metal. The density of states at the Fermi level, averaged over about 0.1 eV, is 1.30 per eV per atom."]}, "run_times": {"this_calculation": ["VASP, MS2 single point (1 atom, 4×4×4 k-mesh, spin-polarised, light settings): 20 s on 4 vCPUs (Intel Xeon).", "The learned potential PET-OMat, finite-difference Hessian to precondition DFT's relaxation, 3 runs (1 atom): 7 to 9 s each on 4 vCPUs (AMD EPYC), summing to 23 s.", "VASP, MS2 relaxation, 3 runs (1 atom, 3 steps): from 1.9 min (10×10×10 k-mesh) to 4.2 min (8×8×8 k-mesh, spin-polarised) on 4 vCPUs (AMD EPYC), summing to 10 min.", "VASP, MS2 single point with band energies (1 atom, 8×8×8 k-mesh, bands at 50 k-points): 71 s on 4 vCPUs (AMD EPYC).", "Together these used 48 vCPU-minutes."]}}